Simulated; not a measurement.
{"material": "an amorphous solid of 75.0% PbO, 25.0% Ga₂O₃ by moles", "nominal_atomic_percent": {"Ga": 18.18, "O": 54.55, "Pb": 27.27}, "how_its_cells_were_made": "The learned potential PET-MAD-S 1.6 cooled 6 melts of about 99 atoms (starting temperature 3300 to 3900 K) at 73 to 85 K/ps, with its pressure corrected to DFT's, to 45% of their starting temperature, and then to 300 K in a few ps. VASP, in r²SCAN+rVV10 without spin, then relaxed each glass's atoms and volume at 0 K. Springs kept the hot anions from pairing. So fast a quench leaves more disorder than a real glass has, and the composition may really crystallise or unmix.", "cell": "Number 6 of 6. One cell's values scatter about the glass's.", "atoms_in_the_cell": {"Ga": 18, "O": 54, "Pb": 27}, "structure": {"method": "A learned potential's quench, last relaxed in r²SCAN+rVV10 by our DFT code.", "cubic_cell_side_angstrom": 12.061, "positions_angstrom": {"Ga": [[2.96, 2.29, 3.7], [3.77, 9.23, 0.41], [2.89, 4.9, 1.86], [8.73, 0.38, 6.11], [10.64, 0.11, 2.9], [5.12, 6.31, 7.18], [6.91, 10.0, 1.56], [3.48, 3.13, 11.4], [11.9, 5.87, 0.88], [3.26, 3.59, 8.82], [10.9, 6.41, 4.14], [4.0, 6.93, 4.33], [8.09, 7.68, 7.45], [8.79, 10.79, 8.41], [1.22, 11.55, 4.09], [11.4, 7.86, 6.86], [0.55, 1.63, 9.29], [11.69, 11.19, 6.9]], "O": [[0.34, 0.01, 8.35], [9.4, 5.14, 10.16], [4.36, 4.93, 8.19], [4.84, 5.69, 5.45], [6.37, 11.35, 10.56], [1.99, 3.61, 2.8], [9.86, 11.04, 6.85], [9.13, 11.71, 2.0], [7.1, 3.44, 7.89], [2.76, 2.48, 5.5], [4.88, 8.53, 4.38], [11.94, 10.9, 3.03], [2.4, 0.59, 3.21], [3.65, 1.42, 0.09], [11.45, 7.99, 5.01], [9.85, 7.21, 7.58], [0.84, 6.9, 7.38], [8.83, 6.65, 0.45], [11.42, 1.78, 2.75], [11.15, 2.68, 9.16], [5.53, 8.93, 0.91], [7.54, 11.46, 5.01], [7.49, 4.58, 4.94], [1.64, 5.49, 0.66], [3.93, 6.21, 2.62], [11.74, 6.64, 2.51], [2.05, 2.29, 8.28], [2.95, 9.87, 1.92], [7.73, 8.98, 2.81], [9.24, 6.89, 3.58], [9.92, 0.6, 4.57], [6.9, 6.3, 7.83], [10.97, 4.28, 0.8], [3.62, 7.48, 11.9], [9.27, 2.12, 6.64], [9.77, 11.12, 9.91], [6.22, 11.65, 1.94], [8.04, 9.79, 0.04], [7.77, 0.15, 7.81], [3.33, 10.57, 11.3], [4.75, 2.52, 3.3], [12.04, 9.5, 7.49], [4.61, 2.82, 9.91], [0.69, 0.71, 10.87], [4.55, 8.0, 7.4], [4.18, 4.16, 0.69], [7.8, 9.24, 8.43], [2.27, 7.13, 4.94], [0.55, 0.21, 5.68], [11.38, 5.02, 5.19], [2.27, 4.08, 10.35], [7.51, 8.19, 5.75], [11.74, 6.83, 11.37], [2.21, 10.14, 4.73]], "Pb": [[8.87, 4.46, 0.18], [7.11, 6.64, 3.88], [5.63, 3.45, 5.47], [5.51, 2.14, 1.3], [2.01, 11.86, 0.69], [1.42, 5.23, 5.99], [8.8, 4.48, 6.65], [12.0, 10.72, 10.1], [6.33, 4.61, 9.51], [4.23, 10.64, 3.55], [1.14, 8.52, 3.28], [0.45, 2.69, 1.11], [5.74, 9.58, 6.26], [9.65, 8.27, 1.72], [2.3, 8.69, 6.83], [9.71, 7.37, 10.54], [8.42, 11.95, 11.66], [11.33, 2.33, 5.08], [8.6, 1.98, 8.83], [7.63, 0.78, 3.27], [1.99, 6.49, 10.66], [9.03, 9.62, 4.6], [5.4, 6.58, 0.84], [2.65, 0.74, 6.74], [4.41, 0.1, 10.07], [6.5, 9.16, 10.51], [11.32, 4.82, 9.1]]}}, "density": {"method": "The volume that VASP's r²SCAN+rVV10 gave after the learned potential's quench.", "known_error": "It was 4% from the measured density (root mean square) in 45 oxide glasses and dense films.", "g_per_cm3": 7.3}, "thermal_conductivity": {"method": "Calculated by the harmonic theory of Allen and Feldman, in r²SCAN+rVV10 without spin, by our plane-wave PAW DFT code. That relaxed the cell's atoms again at its volume, to 0.003 eV/Å, and found its force constants by perturbation theory, at 500 eV and Γ. They were interpolated to 4×4×4 wavevectors, with the long-ranged forces of the Born charges. A mode's diffusivity sums its couplings to the others by the heat flux, and we gave that sum's delta function a Gaussian's standard deviation of 0.76 meV, which is four spacings of the lower half of the modes. The modes have Bose–Einstein statistics, and the structure is frozen at every temperature. Anharmonicity, the long free paths of sound waves, any electrons' heat and a film's interfaces are left out.", "known_error": "It usually reads low, and it failed its check on films. For about 55 bulk oxide glasses at room temperature, it gave a median 0.8 of the measured value, and 0.65 to 1.1 for eight in ten. About a quarter of those were measured as diffusivities, which we multiplied by our own heat capacities. For 19 oxide and nitride films the median was 0.8 too, but that range was 0.5 to 1.6, and it predicted the changes between one laboratory's films no better than assuming none. In–Zn and In–Ga–Zn oxides read 0.45 to 0.75, and no oxide of Hf or Zr could be checked. Other temperatures are nearly unchecked, and the cold values can be much lower still, as Si₃N₄'s was at 100 K.", "at_300_k_w_per_m_k": 0.368, "along_x_y_and_z_at_300_k_w_per_m_k": [0.382, 0.381, 0.342], "by_temperature_w_per_m_k": {"100 K": 0.23, "150 K": 0.287, "200 K": 0.325, "250 K": 0.35, "300 K": 0.368, "400 K": 0.39, "500 K": 0.401, "600 K": 0.408}}, "dielectric_response": {"method": "Perturbation theory in r²SCAN+rVV10 by our DFT code, on a shifted 2×2×2 mesh, with the ions' part from the harmonic modes at Γ. One soft mode can dominate that part in a cell.", "known_error": "These weren't themselves checked against measurements. In 356 oxide cells both constants were a median 2% above those of a method in VASP, whose static constant erred by about 25% against measured oxides. That one was 1.6 to 1.8 times too high for five of nine films with much La or Zr, and only 0.4 to 0.6 of the four highest measured constants, those of Nb₂O₅, SrTa₂O₆, LaLuO₃ and a bismuth borate.", "electronic_dielectric_constant": 4.6, "static_dielectric_constant": 19.0, "mean_born_charges_e": {"Ga": 2.86, "O": -2.34, "Pb": 2.78}}, "run_times": ["r²SCAN+rVV10 relaxation, perturbation theory with a field and Allen–Feldman sums in our DFT code (99 atoms): 821 s on 16 vCPUs (AMD EPYC)."]}